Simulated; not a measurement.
{"formula": "Zn2CoPoO6", "space_group": "C2/c", "property": "magnetocrystalline anisotropy and orbital moments", "method": {"name": "r²SCAN with spin–orbit coupling, by second variation with a local stand-in for r²SCAN's exchange–correlation kernel in the spins' response", "program": "dft", "known_error": "On insulators with first-row d³ or high-spin d⁵ ions in our tests, it missed the measured anisotropy by up to 0.35 meV per magnetic atom."}, "notes": ["These values belong to the calculated collinear order, which may well not be the real one, and another order would have others.", "The finest k-mesh has 1,568 points, with 137 empty bands and a smearing of 0.1 eV.", "An element's sites are numbered as they come in the structure.", "The remaining notes are on the crystal's structure and ground state.", "Nearly all the compounds of Po from which the hull is built are copies of like elements' compounds, so a missing competing phase is likelier than usual.", "The ground state's two gaps alone don't show whether spin–orbit coupling has inverted the bands.", "Without spin–orbit coupling, the gap in r²SCAN+U of a compound of Pb, Bi or Po can be far wider than the real one, as it is in PbTe and Bi₂Te₃.", "r²SCAN+U can choose the wrong magnetic order, or give one to a crystal that really has none."], "caution": "Some of these results are doubtful; see the notes after them.", "structure": {"cell": {"a": 9.838, "b": 9.198, "c": 5.434, "beta": 99.18}, "sites": [["Zn", "8f", 0.1905, 0.0958, 0.3074], ["Co", "4e", 0, 0.4123, 0.25], ["Po", "4e", 0, 0.7657, 0.25], ["O", "8f", 0.1085, 0.2536, 0.102], ["O", "8f", 0.1083, 0.4091, 0.6194], ["O", "8f", 0.1322, 0.0863, 0.6357]], "relaxed_in": "r²SCAN+U (U = 2.3 eV on Co)", "starting_structure": "a guess, made by putting other elements into another crystal's structure, with its cell estimated from like compounds, by learned potentials and a fit to DFT's volumes"}, "values": {"anisotropy_constant_MJ_per_m3": null}, "ground_state": {"method": "r²SCAN+U", "program": "dft", "energy_above_hull_meV_per_atom": 79, "magnetic_order": "ferromagnetic", "kind_of_order_is_decided_in_this_method": false}, "notes_on_the_results": {"notes": ["None of the figures below is given as a value, since r²SCAN loses the gap that the crystal has in its ground state.", "Spin–orbit coupling is added to the collinear state by second variation. In r²SCAN the spin moments within atomic spheres are Co 2.65, O1 0.06, O2 0.08 μB. This calculation leaves out the U, so its moments and gap differ from the ground state's. The net spin moment gives μ₀M = 0.29 T.", "The easiest direction comes out as [1 0 −0.45]. Spins along b cost 0.075 meV per magnetic atom more, and along [0.22 0 1], the hardest, 0.958. The barrier between the first two is K = 0.099 MJ/m³, to within about 0.003 from the k-points and their smearing.", "Orbital moments within atomic spheres, in second variation, with the spins along [1 0 −0.45] and then along b, and positive where parallel to the atom's spin: Co 0.084 and 0.090 μB.", "The remaining notes are on the crystal's structure and ground state.", "The magnetic order is undecided, since the lowest states are too close to rank with confidence."]}, "run_times": {"this_property": ["r²SCAN single point with force-theorem magnetic anisotropy, 2 runs (20 atoms, 196 k-points, spin-polarised): 2.9 min and 7.3 min (1,568-point k-mesh for the non-self-consistent bands) on 16 vCPUs (Intel Xeon).", "pymatgen, Ewald sums of magnetic dipoles: 1 s on 4 vCPUs (AMD EPYC).", "Together these used 2.7 vCPU-hours."]}}